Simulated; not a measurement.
{"material": "amorphous SiO₂/largely crystalline HfO₂ with an oxide layer of 50% Ge and 50% Lu", "family": "dipole layers between amorphous silica and largely crystalline hafnia", "design": {"dopant": "Ge", "codopant": "Lu", "share": 50}, "added_cations_1e14_per_cm2": {"Ge": 3.63, "Lu": 3.63}, "method": "Learned potentials made this structure. NEP89 quenched the two films, and PET-MAD relaxed them, and then, with every mass set to 25 u, melted the middle of the stack at 5000 K, held it at 3200 K for 4.5 ps, cooled it to 1400 K in 9 ps and then to 100 K, and relaxed it. r²SCAN at 500 eV (PAW, Γ point, dipole correction) then relaxed it for up to 12 steps, towards 0.12 eV/Å. Atoms tagged 0 stayed where the potentials put them, and those tagged 2 moved as one body. The undoped stacks' and crystalline oxides' values were calculated beforehand in the DFT code, with the same PAW files. A threshold shift is the vacuum step of a blank, which is the same stack with a layer of HfO₂, less this stack's.", "check_against_measurements": "This method missed its check: for six elements, differences between mean shifts were 0.32 V off, where 0.25 was allowed and predicting no change gives 0.44. That supports a large change's direction, and not its size. The other quantities are unchecked. No measured shift was compared for Ge. No measured shift was compared for Lu.", "limits": "There is no silicon channel, gate metal or fixed charge, and the layer was put at the interface by hand. The potentials have no explicit long-range electrostatics. PET-MAD's energies favour large dipoles more than r²SCAN's do, so it probably exaggerates differences between layers. The slab's free faces can set its gap. The melt's height is fixed by an assumed volume for each oxide, which the added thickness mostly repeats.", "note": "This is one small glass. Its step scatters from glass to glass by 0.6 to 1.2 V, depending on the layer, so only the mean of many is a prediction. A state's shares are as the DFT code divides it among the atoms, and another division would give other shares.", "zero_of_the_shifts": "The blank only adds HfO₂ to HfO₂, which should shift nothing, yet its vacuum step lies 0.26 ± 0.05 V from that of the stack with no layer, for an unknown cause. So the zero of these shifts is unsure by about that much, and those from the blank were mostly more negative than the measured ones. This layer's mean shift is negative from the blank and positive from the stack with no layer, so the calculation doesn't show which way it moves a threshold.", "threshold_shift_of_all_cells_V": {"mean": -0.124, "standard_error": 0.075, "cells": 124, "mean_from_the_stack_with_no_layer": 0.142}, "r2SCAN": {"vacuum_step_hafnia_less_silica_eV": -2.202, "slab_gap_eV": 3.692, "highest_filled_state_shares": {"O": 0.91, "Si": 0.03, "Hf": 0.0, "Ge": 0.0, "Lu": 0.06}, "lowest_empty_state_shares": {"O": 0.39, "Si": 0.0, "Hf": 0.55, "Ge": 0.05, "Lu": 0.0}, "threshold_shift_V": 0.58, "largest_force_left_eV_per_angstrom": 0.052, "dopants": {"Ge": {"effective_coordination_number": 3.97, "oxygen_bond_angstrom": 1.748, "share_of_its_oxygens_on_Si": 0.27, "share_of_its_oxygens_on_Hf": 0.6}, "Lu": {"effective_coordination_number": 4.71, "oxygen_bond_angstrom": 2.17, "share_of_its_oxygens_on_Si": 0.73, "share_of_its_oxygens_on_Hf": 0.27}}, "Si_O_Si_bridges": 40, "oxygens_on_one_Si": 16, "O_O_bonds": 0}, "structure_from_the_learned_potentials": {"cell_angstrom": [10.5, 10.5, 29.0], "elements": "O Si O Si O O O Si Si Si Si O O O O O O O Si O O O O O O O O Si Si O O O Si Si Si Si O O O O O Si O Si Si O O Si O O O Si Si Si O O Si O O O O O O O O O O Si Si O O Si O O O O Hf O Hf O Hf O O O O O O O Hf O O O O Hf O Hf Hf Hf Hf Hf O O O O O O O O Hf Hf O O O O O O O O Hf Hf O O Hf O Hf O O Hf O Hf O Hf O O Hf O Hf O Hf Hf O Hf O O Ge O O O Ge O Lu O Lu Ge Ge O O Lu O Lu O O O O O O", "tags": "1110001101110111100011001101110100101100111100011110000000010000010000011221121111111212211212212211222212111121112221121222222221121121221211221111111111111111111111", "positions_angstrom": [[0.308, 6.025, 12.133], [6.487, 2.284, 11.636], [6.703, 2.472, 10.012], [8.991, 2.382, 6.367], [5.299, 9.043, 7.267], [9.316, 6.219, 5.282], [7.88, 1.579, 12.166], [8.56, 0.282, 11.43], [4.609, 7.704, 7.85], [1.904, 3.378, 11.064], [3.783, 3.773, 16.577], [1.86, 10.067, 10.166], [9.418, 9.768, 7.629], [1.304, 8.726, 12.381], [6.869, 5.654, 9.572], [5.451, 6.462, 11.612], [4.272, 5.15, 9.649], [3.86, 3.095, 8.155], [1.38, 1.75, 6.726], [6.755, 5.609, 5.274], [2.578, 1.93, 10.663], [4.88, 7.634, 9.43], [10.026, 8.776, 5.28], [5.055, 3.831, 6.015], [9.754, 5.455, 15.073], [8.684, 0.755, 9.859], [8.08, 2.36, 7.721], [5.438, 6.204, 10.018], [9.947, 4.839, 11.5], [2.796, 4.063, 12.194], [10.437, 7.407, 7.479], [10.139, 0.016, 11.774], [5.292, 5.45, 5.948], [2.692, 6.386, 6.298], [2.578, 0.833, 9.459], [8.342, 5.941, 8.907], [7.25, 4.826, 14.918], [9.364, 5.31, 10.01], [0.071, 2.704, 6.64], [8.96, 0.892, 5.663], [1.906, 4.214, 9.658], [0.652, 9.471, 11.047], [0.297, 3.445, 11.396], [4.908, 0.502, 13.284], [9.948, 10.167, 6.131], [8.339, 5.241, 7.466], [8.464, 3.611, 5.448], [7.548, 1.514, 9.006], [7.722, 9.446, 11.741], [5.264, 1.198, 11.87], [8.772, 4.546, 12.656], [4.161, 2.634, 6.633], [5.199, 0.071, 7.782], [8.218, 5.172, 5.847], [0.951, 0.298, 6.128], [2.693, 2.35, 5.961], [10.4, 7.28, 5.848], [2.547, 5.174, 7.392], [3.906, 0.121, 8.76], [10.32, 8.583, 9.932], [8.208, 7.57, 8.748], [5.4, 6.366, 7.314], [3.919, 6.022, 5.264], [6.625, 0.3, 8.489], [1.715, 1.569, 8.29], [6.027, 3.634, 12.336], [4.995, 1.237, 6.655], [9.597, 8.398, 8.479], [3.162, 4.442, 8.719], [3.12, 7.67, 7.192], [1.366, 6.71, 5.447], [8.445, 5.403, 13.986], [2.149, 7.169, 14.688], [1.8, 9.686, 23.731], [1.801, 6.188, 23.736], [0.179, 3.005, 20.029], [4.39, 4.476, 19.456], [1.798, 2.686, 23.732], [8.86, 4.291, 19.742], [9.329, 9.833, 18.052], [3.756, 1.261, 19.596], [2.537, 9.494, 15.91], [5.297, 2.74, 20.118], [5.38, 6.155, 20.053], [4.48, 4.465, 15.25], [4.205, 4.439, 21.722], [8.343, 6.979, 13.594], [9.454, 4.444, 21.721], [2.951, 7.937, 23.307], [8.298, 6.34, 20.014], [10.495, 9.659, 20.209], [9.458, 7.936, 21.723], [5.869, 6.253, 17.005], [2.947, 0.937, 23.304], [6.726, 0.939, 21.919], [1.946, 7.698, 16.603], [0.365, 9.686, 22.202], [5.616, 6.188, 22.206], [2.865, 7.834, 19.797], [9.776, 7.835, 19.445], [9.451, 0.943, 21.719], [1.48, 4.439, 21.917], [9.491, 9.69, 23.67], [9.489, 2.691, 23.672], [0.196, 5.95, 20.003], [9.493, 6.188, 23.678], [8.378, 2.197, 19.395], [8.266, 9.766, 15.236], [2.044, 0.922, 16.471], [6.822, 6.605, 18.702], [6.73, 4.44, 21.916], [2.79, 3.102, 19.555], [1.154, 1.124, 18.288], [7.312, 1.476, 16.757], [4.201, 0.938, 21.722], [7.052, 6.188, 23.735], [4.242, 9.689, 23.68], [0.197, 0.557, 15.793], [6.634, 2.281, 18.404], [8.197, 0.939, 23.304], [5.696, 0.597, 19.057], [4.242, 6.186, 23.675], [8.201, 7.937, 23.306], [1.485, 7.938, 21.916], [2.947, 4.436, 23.306], [7.049, 2.69, 23.733], [6.732, 7.937, 21.918], [5.612, 2.689, 22.206], [7.051, 9.687, 23.733], [10.044, 0.939, 19.365], [4.986, 9.345, 13.117], [5.613, 9.687, 22.207], [7.034, 4.354, 18.801], [6.437, 8.5, 18.891], [0.362, 2.689, 22.203], [9.828, 4.308, 17.94], [8.199, 4.439, 23.305], [1.476, 0.938, 21.915], [1.396, 4.561, 18.95], [0.364, 6.189, 22.206], [4.95, 3.204, 17.58], [4.956, 9.467, 17.976], [4.207, 7.944, 21.725], [4.239, 2.688, 23.674], [5.797, 5.695, 15.414], [3.663, 0.638, 17.677], [6.085, 1.036, 14.29], [8.853, 6.932, 17.634], [9.67, 9.759, 16.299], [5.313, 6.708, 14.125], [2.973, 9.047, 13.811], [1.045, 5.862, 17.161], [0.195, 7.326, 13.669], [6.858, 0.252, 15.618], [9.839, 5.708, 16.821], [3.206, 4.842, 17.676], [2.758, 5.793, 19.891], [6.59, 7.979, 12.683], [3.632, 7.839, 17.928], [4.526, 4.878, 12.852], [3.416, 0.643, 13.897], [0.032, 8.252, 15.905], [3.548, 9.711, 19.848], [1.177, 8.007, 18.697], [2.624, 2.794, 16.097], [5.706, 9.579, 16.191]]}, "structure_after_r2SCAN": {"cell_angstrom": [10.5, 10.5, 29.0], "elements": "O Si O Si O O O Si Si Si Si O O O O O O O Si O O O O O O O O Si Si O O O Si Si Si Si O O O O O Si O Si Si O O Si O O O Si Si Si O O Si O O O O O O O O O O Si Si O O Si O O O O Hf O Hf O Hf O O O O O O O Hf O O O O Hf O Hf Hf Hf Hf Hf O O O O O O O O Hf Hf O O O O O O O O Hf Hf O O Hf O Hf O O Hf O Hf O Hf O O Hf O Hf O Hf Hf O Hf O O Ge O O O Ge O Lu O Lu Ge Ge O O Lu O Lu O O O O O O", "tags": "1110001101110111100011001101110100101100111100011110000000010000010000011221121111111212211212212211222212111121112221121222222221121121221211221111111111111111111111", "positions_angstrom": [[0.393, 5.866, 11.962], [6.473, 2.304, 11.608], [6.689, 2.475, 9.99], [8.991, 2.382, 6.367], [5.299, 9.043, 7.267], [9.316, 6.219, 5.282], [7.853, 1.572, 12.147], [8.591, 0.31, 11.402], [4.609, 7.704, 7.85], [1.906, 3.294, 11.035], [3.97, 3.604, 16.302], [1.844, 10.04, 10.101], [9.418, 9.768, 7.629], [1.33, 8.671, 12.281], [6.88, 5.661, 9.594], [5.44, 6.496, 11.584], [4.272, 5.144, 9.668], [3.86, 3.095, 8.155], [1.38, 1.75, 6.726], [6.755, 5.609, 5.274], [2.619, 1.874, 10.653], [4.865, 7.635, 9.426], [10.026, 8.776, 5.28], [5.055, 3.831, 6.015], [9.887, 5.289, 14.81], [8.706, 0.793, 9.841], [8.08, 2.36, 7.721], [5.439, 6.21, 9.999], [9.985, 4.708, 11.351], [2.747, 3.957, 12.211], [10.437, 7.407, 7.479], [10.173, 0.042, 11.747], [5.292, 5.45, 5.948], [2.692, 6.386, 6.298], [2.58, 0.811, 9.431], [8.342, 5.941, 8.907], [7.379, 4.752, 14.775], [9.399, 5.242, 9.908], [0.071, 2.704, 6.64], [8.96, 0.892, 5.663], [1.922, 4.187, 9.667], [0.648, 9.475, 11.006], [0.287, 3.287, 11.287], [4.931, 0.472, 13.232], [9.948, 10.167, 6.131], [8.339, 5.241, 7.466], [8.464, 3.611, 5.448], [7.546, 1.519, 8.993], [7.779, 9.454, 11.684], [5.214, 1.259, 11.857], [8.785, 4.429, 12.461], [4.161, 2.634, 6.633], [5.199, 0.071, 7.782], [8.218, 5.172, 5.847], [0.951, 0.298, 6.128], [2.693, 2.35, 5.961], [10.4, 7.28, 5.848], [2.547, 5.174, 7.392], [3.906, 0.121, 8.76], [10.296, 8.571, 9.935], [8.208, 7.57, 8.748], [5.4, 6.366, 7.314], [3.919, 6.022, 5.264], [6.625, 0.3, 8.489], [1.715, 1.569, 8.29], [6.029, 3.675, 12.286], [4.995, 1.237, 6.655], [9.597, 8.398, 8.479], [3.162, 4.442, 8.719], [3.12, 7.67, 7.192], [1.366, 6.71, 5.447], [8.539, 5.289, 13.79], [2.306, 6.942, 14.405], [1.993, 9.484, 23.411], [1.994, 5.986, 23.416], [0.393, 2.813, 19.704], [4.615, 4.285, 19.138], [1.991, 2.483, 23.412], [9.036, 4.074, 19.439], [9.53, 9.724, 17.676], [3.949, 1.055, 19.235], [2.798, 9.208, 15.695], [5.491, 2.528, 19.809], [5.555, 5.988, 19.772], [4.622, 4.366, 14.997], [4.398, 4.236, 21.402], [8.448, 6.868, 13.419], [9.647, 4.242, 21.401], [3.144, 7.734, 22.987], [8.504, 6.14, 19.736], [10.688, 9.461, 19.876], [9.651, 7.734, 21.402], [5.963, 6.008, 16.866], [3.14, 0.734, 22.984], [6.918, 0.736, 21.599], [2.149, 7.444, 16.354], [0.558, 9.484, 21.882], [5.808, 5.986, 21.886], [3.097, 7.612, 19.499], [9.998, 7.617, 19.148], [9.644, 0.74, 21.399], [1.673, 4.236, 21.597], [9.684, 9.488, 23.35], [9.682, 2.488, 23.352], [0.393, 5.751, 19.695], [9.686, 5.986, 23.358], [8.59, 1.997, 19.097], [8.505, 9.679, 14.858], [2.356, 0.722, 16.002], [7.02, 6.455, 18.461], [6.922, 4.237, 21.596], [3.007, 2.903, 19.231], [1.405, 0.901, 17.916], [7.602, 1.291, 16.503], [4.394, 0.735, 21.402], [7.245, 5.985, 23.415], [4.435, 9.487, 23.36], [0.494, 0.346, 15.396], [6.845, 2.085, 18.124], [8.389, 0.736, 22.984], [5.876, 0.396, 18.724], [4.435, 5.983, 23.355], [8.394, 7.735, 22.986], [1.678, 7.735, 21.596], [3.14, 4.233, 22.986], [7.242, 2.488, 23.413], [6.925, 7.734, 21.598], [5.804, 2.487, 21.886], [7.244, 9.484, 23.412], [10.296, 0.732, 18.971], [5.066, 9.349, 12.945], [5.806, 9.484, 21.887], [7.187, 4.16, 18.561], [6.612, 8.34, 18.624], [0.555, 2.486, 21.883], [9.968, 4.086, 17.632], [8.392, 4.236, 22.985], [1.669, 0.735, 21.595], [1.604, 4.345, 18.658], [0.557, 5.987, 21.886], [5.156, 3.014, 17.261], [5.138, 9.261, 17.63], [4.4, 7.741, 21.405], [4.432, 2.485, 23.354], [5.921, 5.599, 15.234], [3.912, 0.461, 17.297], [6.097, 0.988, 14.245], [9.042, 6.753, 17.356], [9.907, 9.623, 15.945], [5.397, 6.743, 14.08], [3.106, 8.824, 13.595], [1.208, 5.628, 16.862], [0.3, 7.173, 13.485], [7.089, 0.109, 15.356], [9.996, 5.495, 16.553], [3.4, 4.676, 17.397], [2.954, 5.58, 19.602], [6.692, 7.951, 12.617], [3.844, 7.606, 17.644], [4.466, 4.886, 12.746], [3.444, 0.513, 13.923], [0.23, 8.07, 15.655], [3.725, 9.516, 19.505], [1.392, 7.778, 18.406], [2.798, 2.658, 15.821], [6.03, 9.337, 15.908]]}, "run_times": ["melt and quench of 2 cells with the learned potential PET-MAD, 64 runs (166 atoms): 2,081 to 5,269 s each on 4 vCPUs (AMD EPYC, Intel Xeon).", "r²SCAN relaxation, 128 runs (166 atoms): 111 to 739 s each on 16 vCPUs (AMD EPYC, Intel Xeon).", "HSE06 single point, 4 runs (166 atoms): 415 to 2,049 s each on 16 vCPUs (AMD EPYC, Intel Xeon)."]}